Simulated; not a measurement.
{"formula": "Y3MgN", "space_group": "Cmmm", "property": "relaxed structure and formation energy", "method": {"name": "r²SCAN", "program": "dft", "known_error": "On compounds other than oxides and halides in our tests, it missed measured formation enthalpies by 0.06 eV per atom and volumes by 1.6% on average. Its competing phases and elements may have used one too. Put on one zero, their energies agreed within 0.13 meV per atom in nine of ten, but about one magnetic run in fifty ended in another state."}, "notes": ["A learned potential took the relaxation's first steps, and DFT finished it. No distortion of lower symmetry was looked for, except any that an order of spins or orbitals brings, so the crystal may be unstable against one.", "The hull is built from a list of measured and predicted phases of these elements, in the same method. Most of those were relaxed by a learned potential and then loosely by DFT, which in a few left the potential's cell as it was.", "In our tests the cohesive energies of 22 transition metals missed by 0.4 eV per atom on average, and a compound carries its elements' errors in proportion.", "The states at the Fermi level are averaged over about 0.1 eV.", "A label such as Y1 counts that element's sites, in the structure's order.", "The formation energy is relative to hcp Y (ferromagnetic in r²SCAN, unlike the real metal; the moments lower it by about 40 meV per atom), hcp Mg and N₂ molecules."], "caution": "Some of these results are doubtful; see the notes after them.", "values": {"formation_energy_eV_per_atom": -0.802, "energy_above_hull_meV_per_atom": 27, "cohesive_energy_eV_per_atom": 4.57, "band_gap_eV": 0.0, "states_at_fermi_level_per_eV_per_atom": 0.62, "unenhanced_sommerfeld_coefficient_mJ_per_K2_per_mol_of_atoms": 1.46, "density_g_per_cm3": 4.31, "volume_Å3_per_atom": 23.51, "magnetic_order": "none", "dimensions_of_bonding": 3, "is_polar": false, "nearest_neighbours_Å": {"Y–N": 2.41, "Mg–Mg": 3.29}, "neighbours": {"Y1": "2 N at 2.41 Å (180° apart), 8 Y (4 at 3.39, 2 at 3.46 and 2 at 3.49 Å) and 4 Mg at 3.50 Å", "Y2": "2 N at 2.43 Å (95° apart), 7 Y (1 at 3.28, 2 at 3.46 and 4 at 3.48 Å) and 4 Mg at 3.47 Å", "Y3": "2 N at 2.43 Å (176° apart), 8 Y (4 at 3.39 and 4 at 3.48 Å) and 3 Mg (1 at 3.40 and 2 at 3.50 Å)", "Mg": "1 Mg at 3.29 Å and 11 Y (1 at 3.40, 4 at 3.47 and 6 at 3.50 Å) [cuboctahedron]", "N": "6 Y (2 at 2.41 and 4 at 2.43 Å) [NY₆ octahedron, angles 85 to 93°]"}, "lowest_mixture_of_other_formulas": [{"formula": "YMg", "space_group": "Pm-3m", "share_of_atoms": 0.4, "formation_energy_eV_per_atom": -0.112, "structure_is_from": "the Materials Project"}, {"formula": "YN", "space_group": "Fm-3m", "share_of_atoms": 0.4, "formation_energy_eV_per_atom": -1.959, "structure_is_from": "the Materials Project"}, {"formula": "Y", "share_of_atoms": 0.2}], "energy_above_that_mixture_meV_per_atom": 27}, "structure": {"cell": {"a": 6.983, "b": 13.853, "c": 4.862}, "sites": [["Y", "4e", 0.25, 0.25, 0], ["Y", "4g", 0.2351, 0, 0], ["Y", "4j", 0, 0.1358, 0.5], ["Mg", "4j", 0, 0.3812, 0.5], ["N", "4i", 0, 0.1298, 0]], "relaxed_in": "r²SCAN", "before_relaxation": {"source": "a calculated one from the Alexandria database", "space_group": "Cmmm", "cell": {"a": 6.99, "b": 13.866, "c": 4.869}, "sites": [["Y", "4e", 0.25, 0.25, 0], ["Y", "4g", 0.2367, 0, 0], ["Y", "4j", 0, 0.1339, 0.5], ["Mg", "4j", 0, 0.3804, 0.5], ["N", "4i", 0, 0.129, 0]]}}, "notes_on_the_results": {"notes": ["Another structure of this formula, one from Alexandria in space group Pm-3m, lies 25 meV per atom below the crystal. That structure has a formation energy of −0.827 eV per atom and 23.3 Å³ per atom, and is listed with 5 atoms in its primitive cell. On its own mesh of k-points, that structure's gap is zero in r²SCAN.", "No lower state came from starting with parallel or opposed spins."]}, "run_times": {"relaxation_and_ground_state": ["The learned potential PET-MAD, first guess at the structure, which DFT may not use (10 atoms): 13 s on 4 vCPUs (Intel Xeon).", "r²SCAN single point, 8 runs (10 atoms): from 11 s (144 k-points, light settings) to 28 s (144 k-points, spin-polarised, light settings) on 4 vCPUs (AMD EPYC), summing to 2.7 min.", "r²SCAN single point, 4 runs (spin-polarised, light settings): from 17 s (10 atoms, 144 k-points) to 34 s (20 atoms, 126 k-points) on 16 vCPUs (AMD EPYC), summing to 94 s.", "r²SCAN relaxation (10 atoms, 160 k-points, 5 steps): 10 s on 16 vCPUs (AMD EPYC).", "r²SCAN single point with band energies (10 atoms, 192 k-points, bands at 172 k-points): 14 s on 16 vCPUs (AMD EPYC).", "Together these used 43 vCPU-minutes."]}}